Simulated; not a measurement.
{"material": "amorphous SiO₂/largely crystalline HfO₂ with an oxide layer of 50% La and 50% Nb", "family": "dipole layers between amorphous silica and largely crystalline hafnia", "design": {"dopant": "La", "codopant": "Nb", "share": 50}, "added_cations_1e14_per_cm2": {"La": 3.63, "Nb": 3.63}, "method": "Learned potentials made this structure. NEP89 quenched the two films, and PET-MAD relaxed them, and then, with every mass set to 25 u, melted the middle of the stack at 5000 K, held it at 3200 K for 4.5 ps, cooled it to 1400 K in 9 ps and then to 100 K, and relaxed it. r²SCAN at 500 eV (PAW, Γ point, dipole correction) then relaxed it for up to 12 steps, towards 0.12 eV/Å. Atoms tagged 0 stayed where the potentials put them, and those tagged 2 moved as one body. The undoped stacks' and crystalline oxides' values were calculated beforehand in the DFT code, with the same PAW files. A threshold shift is the vacuum step of a blank, which is the same stack with a layer of HfO₂, less this stack's.", "check_against_measurements": "This method missed its check: for six elements, differences between mean shifts were 0.32 V off, where 0.25 was allowed and predicting no change gives 0.44. That supports a large change's direction, and not its size. The other quantities are unchecked. No measured shift was compared for Nb.", "limits": "There is no silicon channel, gate metal or fixed charge, and the layer was put at the interface by hand. The potentials have no explicit long-range electrostatics. PET-MAD's energies favour large dipoles more than r²SCAN's do, so it probably exaggerates differences between layers. The slab's free faces can set its gap. The melt's height is fixed by an assumed volume for each oxide, which the added thickness mostly repeats.", "note": "This is one small glass. Its step scatters from glass to glass by 0.6 to 1.2 V, depending on the layer, so only the mean of many is a prediction. A state's shares are as the DFT code divides it among the atoms, and another division would give other shares.", "zero_of_the_shifts": "The blank only adds HfO₂ to HfO₂, which should shift nothing, yet its vacuum step lies 0.26 ± 0.05 V from that of the stack with no layer, for an unknown cause. So the zero of these shifts is unsure by about that much, and those from the blank were mostly more negative than the measured ones.", "threshold_shift_of_all_cells_V": {"mean": -0.347, "standard_error": 0.067, "cells": 127, "mean_from_the_stack_with_no_layer": -0.077}, "r2SCAN": {"vacuum_step_hafnia_less_silica_eV": -0.462, "slab_gap_eV": 2.695, "highest_filled_state_shares": {"O": 0.95, "Si": 0.0, "Hf": 0.05, "Nb": 0.0, "La": 0.0}, "lowest_empty_state_shares": {"O": 0.31, "Si": 0.02, "Hf": 0.0, "Nb": 0.64, "La": 0.02}, "threshold_shift_V": -1.198, "largest_force_left_eV_per_angstrom": 0.07, "dopants": {"La": {"effective_coordination_number": 5.59, "oxygen_bond_angstrom": 2.454, "share_of_its_oxygens_on_Si": 0.43, "share_of_its_oxygens_on_Hf": 0.52}, "Nb": {"effective_coordination_number": 4.42, "oxygen_bond_angstrom": 1.91, "share_of_its_oxygens_on_Si": 0.4, "share_of_its_oxygens_on_Hf": 0.4}}, "Si_O_Si_bridges": 40, "oxygens_on_one_Si": 16, "O_O_bonds": 0}, "structure_from_the_learned_potentials": {"cell_angstrom": [10.5, 10.5, 30.0], "elements": "O O O O O O Si O O O O Si O Si O O O O O O Si Si O O O Si O O Si Si O O Si O O O Si Si O O O Si O Si O Si O O O O O Si Si Si O O Si Si O Si O Si O Si O O O Si O O O Si O Hf Hf O O Hf O Hf Hf O O Hf O O Hf O O O O O Hf Hf Hf O O O O O O Hf O Hf O O O Hf O Hf O Hf Hf Hf O O Hf O O O O O O Hf O O O O O O O O Hf O O O Hf Hf O O Hf Hf O O O O Nb O O O O O Nb Nb O O O O La O La O La O O La O Nb", "tags": "011100101001001010101011100101000010110010110100011001110010010011011101122211221122222221111111222122221222111221111121211112221121122121222111111111111111111111111111", "positions_angstrom": [[5.513, 0.102, 5.784], [9.786, 0.498, 10.037], [10.276, 6.38, 12.376], [7.529, 5.882, 15.711], [1.048, 9.253, 6.547], [4.401, 6.578, 8.672], [4.367, 3.698, 9.915], [0.268, 1.223, 5.743], [4.103, 0.735, 12.423], [9.171, 1.807, 7.729], [7.974, 6.078, 5.614], [2.88, 1.745, 12.869], [6.774, 4.021, 6.593], [9.333, 6.546, 8.356], [4.839, 2.448, 10.803], [2.059, 8.61, 8.861], [9.436, 8.736, 11.348], [5.366, 3.629, 8.674], [9.251, 6.536, 9.968], [2.837, 3.448, 9.234], [5.019, 7.747, 9.604], [8.251, 4.642, 6.393], [3.528, 2.944, 13.827], [6.103, 7.095, 10.57], [6.985, 4.342, 12.266], [6.03, 10.327, 8.798], [4.247, 4.987, 6.63], [6.071, 0.106, 10.393], [10.263, 1.562, 8.881], [2.316, 8.562, 10.424], [8.074, 7.434, 7.802], [4.642, 2.486, 6.375], [9.298, 1.867, 6.109], [9.106, 3.44, 5.671], [9.97, 0.279, 12.674], [2.879, 0.58, 6.283], [5.438, 1.154, 11.508], [1.31, 6.027, 11.977], [4.71, 0.629, 8.257], [7.489, 8.835, 5.688], [0.802, 8.327, 19.096], [4.408, 0.924, 6.667], [1.754, 7.179, 10.95], [9.025, 6.33, 16.262], [7.22, 0.104, 7.744], [3.425, 3.318, 15.451], [5.75, 8.758, 8.561], [9.016, 5.047, 7.782], [2.831, 7.26, 6.727], [2.07, 2.281, 11.575], [1.456, 9.758, 11.13], [1.318, 0.357, 6.663], [1.547, 7.996, 7.454], [1.636, 3.315, 10.375], [2.261, 5.998, 13.237], [1.32, 4.686, 11.103], [7.268, 7.373, 6.368], [4.265, 6.544, 7.05], [6.717, 1.333, 12.441], [5.257, 3.793, 7.062], [1.049, 0.831, 8.2], [6.3, 6.82, 15.196], [5.643, 7.14, 6.408], [7.098, 10.354, 6.132], [4.98, 3.345, 15.959], [3.936, 8.552, 10.556], [0.276, 7.023, 7.736], [10.364, 10.106, 11.269], [9.702, 7.536, 15.445], [0.276, 2.885, 9.63], [8.124, 0.929, 5.471], [9.147, 7.107, 11.484], [10.247, 1.65, 16.414], [0.443, 1.767, 24.099], [0.443, 7.022, 24.097], [5.696, 2.92, 24.52], [9.16, 7.037, 17.758], [2.673, 1.547, 18.135], [9.197, 8.172, 24.522], [9.194, 9.607, 22.993], [0.188, 10.153, 20.008], [6.735, 7.0, 19.346], [2.188, 8.169, 24.523], [7.443, 7.023, 24.102], [7.443, 0.518, 22.512], [3.942, 0.518, 22.51], [2.193, 4.356, 23.0], [5.694, 8.171, 24.529], [9.194, 5.729, 24.47], [1.446, 3.233, 18.164], [7.147, 10.102, 17.543], [3.634, 6.973, 19.505], [5.731, 9.779, 16.07], [0.208, 8.497, 16.997], [7.615, 2.782, 20.507], [9.269, 1.811, 19.47], [7.447, 3.244, 22.705], [3.943, 5.769, 22.515], [0.446, 5.76, 22.517], [2.586, 2.068, 16.104], [0.445, 3.235, 22.708], [3.943, 7.02, 24.101], [5.69, 0.48, 24.467], [2.192, 9.605, 22.992], [4.189, 2.735, 18.796], [0.443, 8.484, 22.699], [2.196, 5.727, 24.471], [5.695, 4.36, 22.996], [2.03, 9.536, 20.864], [3.879, 2.21, 20.852], [7.25, 4.033, 18.995], [5.693, 9.608, 22.998], [9.197, 4.358, 22.999], [5.742, 10.257, 19.16], [2.111, 10.076, 17.621], [9.184, 4.04, 20.898], [8.622, 1.093, 17.605], [6.644, 1.606, 19.057], [2.191, 2.917, 24.528], [9.213, 9.231, 20.838], [3.944, 3.243, 22.711], [6.391, 0.53, 14.801], [2.334, 3.555, 20.907], [1.06, 5.038, 17.354], [1.396, 1.388, 19.773], [9.192, 0.477, 24.466], [3.944, 8.491, 22.712], [0.443, 0.51, 22.514], [5.148, 4.985, 17.995], [9.849, 10.052, 18.076], [7.442, 5.77, 22.518], [8.967, 10.413, 15.086], [2.722, 10.477, 15.591], [9.194, 2.919, 24.525], [5.691, 5.729, 24.47], [4.402, 0.57, 16.905], [7.444, 1.774, 24.095], [0.512, 3.317, 20.034], [7.442, 8.491, 22.711], [2.192, 0.475, 24.464], [3.942, 1.77, 24.096], [2.813, 8.795, 19.24], [5.866, 9.596, 20.883], [0.325, 5.209, 19.228], [5.502, 6.206, 13.882], [5.64, 3.092, 21.029], [5.193, 6.795, 18.471], [7.77, 7.014, 12.336], [6.78, 8.324, 14.894], [2.633, 4.662, 15.897], [1.285, 9.15, 15.374], [4.591, 4.945, 10.973], [5.928, 3.239, 17.883], [10.195, 1.184, 14.576], [4.744, 8.779, 18.128], [3.846, 0.418, 19.599], [4.039, 9.195, 14.964], [1.642, 6.966, 17.033], [6.84, 2.79, 14.321], [9.186, 2.556, 14.04], [7.745, 9.709, 13.226], [9.911, 4.968, 16.308], [2.907, 7.039, 15.036], [7.343, 2.548, 16.723], [1.842, 0.963, 13.893], [9.108, 6.813, 20.097], [5.182, 6.987, 16.363], [6.04, 5.8, 12.022]]}, "structure_after_r2SCAN": {"cell_angstrom": [10.5, 10.5, 30.0], "elements": "O O O O O O Si O O O O Si O Si O O O O O O Si Si O O O Si O O Si Si O O Si O O O Si Si O O O Si O Si O Si O O O O O Si Si Si O O Si Si O Si O Si O Si O O O Si O O O Si O Hf Hf O O Hf O Hf Hf O O Hf O O Hf O O O O O Hf Hf Hf O O O O O O Hf O Hf O O O Hf O Hf O Hf Hf Hf O O Hf O O O O O O Hf O O O O O O O O Hf O O O Hf Hf O O Hf Hf O O O O Nb O O O O O Nb Nb O O O O La O La O La O O La O Nb", "tags": "011100101001001010101011100101000010110010110100011001110010010011011101122211221122222221111111222122221222111221111121211112221121122121222111111111111111111111111111", "positions_angstrom": [[5.513, 0.102, 5.784], [9.81, 0.472, 10.02], [10.339, 6.361, 12.37], [7.761, 5.707, 15.589], [1.048, 9.253, 6.547], [4.401, 6.578, 8.672], [4.37, 3.676, 9.917], [0.268, 1.223, 5.743], [4.133, 0.636, 12.366], [9.171, 1.807, 7.729], [7.974, 6.078, 5.614], [2.92, 1.654, 12.814], [6.774, 4.021, 6.593], [9.333, 6.546, 8.356], [4.83, 2.406, 10.786], [2.059, 8.61, 8.861], [9.503, 8.694, 11.287], [5.366, 3.629, 8.674], [9.281, 6.485, 9.959], [2.837, 3.448, 9.234], [5.051, 7.728, 9.602], [8.251, 4.642, 6.393], [3.6, 2.84, 13.751], [6.154, 7.058, 10.53], [7.113, 4.294, 12.111], [6.03, 10.327, 8.798], [4.247, 4.987, 6.63], [6.11, 0.092, 10.384], [10.263, 1.562, 8.881], [2.356, 8.53, 10.416], [8.074, 7.434, 7.802], [4.642, 2.486, 6.375], [9.298, 1.867, 6.109], [9.106, 3.44, 5.671], [10.032, 0.226, 12.642], [2.879, 0.58, 6.283], [5.461, 1.129, 11.491], [1.369, 5.993, 11.968], [4.71, 0.629, 8.257], [7.489, 8.835, 5.688], [0.984, 8.133, 19.013], [4.408, 0.924, 6.667], [1.813, 7.134, 10.925], [9.259, 6.138, 16.167], [7.22, 0.104, 7.744], [3.595, 3.138, 15.388], [5.75, 8.758, 8.561], [9.016, 5.047, 7.782], [2.831, 7.26, 6.727], [2.085, 2.211, 11.544], [1.509, 9.733, 11.121], [1.318, 0.357, 6.663], [1.547, 7.996, 7.454], [1.645, 3.28, 10.375], [2.354, 5.936, 13.198], [1.338, 4.639, 11.119], [7.268, 7.373, 6.368], [4.265, 6.544, 7.05], [6.729, 1.322, 12.43], [5.257, 3.793, 7.062], [1.049, 0.831, 8.2], [6.524, 6.663, 15.128], [5.643, 7.14, 6.408], [7.098, 10.354, 6.132], [5.154, 3.15, 15.859], [3.975, 8.533, 10.559], [0.276, 7.023, 7.736], [10.417, 10.072, 11.233], [9.939, 7.345, 15.362], [0.274, 2.879, 9.633], [8.124, 0.929, 5.471], [9.216, 7.074, 11.466], [10.411, 1.539, 16.403], [0.664, 1.49, 24.02], [0.665, 6.745, 24.019], [5.917, 2.643, 24.442], [9.371, 6.832, 17.669], [2.89, 1.327, 18.05], [9.418, 7.894, 24.443], [9.415, 9.33, 22.915], [0.405, 9.957, 19.935], [6.951, 6.785, 19.294], [2.409, 7.892, 24.445], [7.664, 6.746, 24.024], [7.664, 0.24, 22.434], [4.164, 0.24, 22.432], [2.415, 4.079, 22.922], [5.915, 7.894, 24.451], [9.415, 5.452, 24.392], [1.672, 3.029, 18.099], [7.339, 9.849, 17.468], [3.843, 6.743, 19.434], [5.927, 9.605, 16.003], [0.416, 8.311, 16.918], [7.847, 2.504, 20.454], [9.499, 1.536, 19.431], [7.668, 2.967, 22.627], [4.164, 5.492, 22.437], [0.668, 5.483, 22.439], [2.777, 1.874, 16.028], [0.666, 2.957, 22.63], [4.164, 6.743, 24.023], [5.912, 0.202, 24.389], [2.413, 9.328, 22.914], [4.412, 2.51, 18.715], [0.664, 8.207, 22.62], [2.417, 5.45, 24.393], [5.916, 4.083, 22.918], [2.244, 9.292, 20.78], [4.069, 1.948, 20.787], [7.454, 3.788, 18.977], [5.914, 9.331, 22.919], [9.418, 4.081, 22.921], [5.949, 10.011, 19.104], [2.305, 9.867, 17.529], [9.408, 3.775, 20.824], [8.791, 0.862, 17.551], [6.903, 1.341, 18.976], [2.412, 2.639, 24.45], [9.452, 8.997, 20.764], [4.165, 2.966, 22.633], [6.611, 0.391, 14.771], [2.559, 3.341, 20.833], [1.274, 4.843, 17.312], [1.653, 1.178, 19.72], [9.413, 0.2, 24.387], [4.165, 8.214, 22.634], [0.664, 0.233, 22.435], [5.395, 4.785, 17.892], [10.052, 9.858, 17.987], [7.663, 5.493, 22.439], [9.185, 10.247, 15.084], [2.916, 10.282, 15.484], [9.415, 2.642, 24.447], [5.913, 5.452, 24.392], [4.58, 0.366, 16.814], [7.665, 1.496, 24.016], [0.745, 3.094, 19.966], [7.664, 8.214, 22.632], [2.413, 0.198, 24.386], [4.164, 1.492, 24.018], [3.005, 8.547, 19.149], [6.068, 9.329, 20.809], [0.536, 4.998, 19.175], [5.666, 6.036, 13.856], [5.852, 2.783, 20.948], [5.417, 6.59, 18.413], [7.831, 6.982, 12.292], [6.984, 8.169, 14.808], [2.817, 4.482, 15.846], [1.526, 8.925, 15.292], [4.631, 4.913, 10.971], [6.138, 3.035, 17.848], [10.353, 1.079, 14.582], [4.933, 8.561, 18.051], [4.07, 0.191, 19.518], [4.245, 9.009, 14.875], [1.866, 6.777, 17.007], [7.007, 2.739, 14.284], [9.313, 2.43, 14.036], [7.865, 9.662, 13.183], [10.149, 4.78, 16.226], [3.124, 6.858, 15.012], [7.523, 2.36, 16.668], [1.923, 0.836, 13.846], [9.345, 6.592, 20.035], [5.44, 6.821, 16.322], [6.14, 5.733, 11.962]]}, "run_times": ["melt and quench of 2 cells with the learned potential PET-MAD, 64 runs (168 atoms): 2,417 to 5,120 s each on 4 vCPUs (AMD EPYC, Intel Xeon).", "r²SCAN relaxation, 127 runs (168 atoms): 125 to 1,059 s each on 16 vCPUs (AMD EPYC, Intel Xeon).", "HSE06 single point, 4 runs (168 atoms): 414 to 1,059 s each on 16 vCPUs (AMD EPYC, Intel Xeon)."]}